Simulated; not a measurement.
{"formula": "Ti2ZnB2", "space_group": "Cmmm", "property": "relaxed structure and formation energy", "method": {"name": "r²SCAN", "program": "dft", "known_error": "On alloys and other crystals with few anions or none in our tests, it missed measured formation enthalpies by 0.05 eV per atom and volumes by 1.5% on average. Its competing phases and elements may have used any of our builds. Put on one zero, their energies agreed within 0.13 meV per atom in nine of ten, but about one magnetic run in fifty ended in another state."}, "notes": ["A learned potential took the relaxation's first steps, and DFT finished it. No distortion of lower symmetry was looked for, except any that an order of spins or orbitals brings, so the crystal may be unstable against one.", "The hull is built from a list of measured and predicted phases of these elements, in the same method. Most of those were relaxed by a learned potential and then loosely by DFT, which in a few left the potential's cell as it was.", "In our tests the cohesive energies of 22 transition metals missed by 0.4 eV per atom on average, and a compound carries its elements' errors in proportion.", "The states at the Fermi level are averaged over about 0.1 eV.", "Our list of phases has no other structure of this formula, so none was compared."], "structure": {"cell": {"a": 3.024, "b": 11.325, "c": 3.249}, "sites": [["Ti", "4i", 0, 0.1414, 0], ["Zn", "2c", 0.5, 0, 0.5], ["B", "4j", 0, 0.2877, 0.5]], "relaxed_in": "r²SCAN", "before_relaxation": {"source": "a calculated one, made by putting other elements into a structure from the Materials Project or the Crystallography Open Database and relaxing it with the learned potential PET-OMat", "space_group": "Cmmm", "cell": {"a": 3.03, "b": 11.44, "c": 3.263}, "sites": [["Ti", "4i", 0, 0.1423, 0], ["Zn", "2c", 0.5, 0, 0.5], ["B", "4j", 0, 0.287, 0.5]]}}, "values": {"formation_energy_eV_per_atom": -0.774, "energy_above_hull_meV_per_atom": 8, "cohesive_energy_eV_per_atom": 5.42, "band_gap_eV": 0.0, "states_at_fermi_level_per_eV_per_atom": 0.28, "unenhanced_sommerfeld_coefficient_mJ_per_K2_per_mol_of_atoms": 0.67, "density_g_per_cm3": 5.45, "volume_Å3_per_atom": 11.13, "magnetic_order": "none", "dimensions_of_bonding": 3, "is_polar": false, "nearest_neighbours_Å": {"B–B": 1.74, "Ti–B": 2.32, "Zn–B": 2.4}, "neighbours": {"Ti": "6 B (2 at 2.32 and 4 at 2.36 Å), 4 Zn at 2.74 Å and 7 Ti at 2.89 to 3.25 Å", "Zn": "2 B at 2.40 Å (180° apart), 8 Ti at 2.74 Å and 2 Zn at 3.02 Å", "B": "2 B at 1.74 Å (121° apart), 6 Ti (2 at 2.32 and 4 at 2.36 Å) and 1 Zn at 2.40 Å"}, "lowest_mixture_of_other_formulas": [{"formula": "Ti3B4", "space_group": "Immm", "share_of_atoms": 0.7, "formation_energy_eV_per_atom": -0.993, "structure_is_from": "the Materials Project"}, {"formula": "TiZn2", "space_group": "P6_3/mmc", "share_of_atoms": 0.3, "formation_energy_eV_per_atom": -0.29, "structure_is_from": "the Materials Project"}], "energy_above_that_mixture_meV_per_atom": 8}, "notes_on_the_results": {"notes": ["The formation energy is relative to ω-Ti (lower in r²SCAN than its usual form), hcp Zn and α-rhombohedral B.", "The relaxed crystal is itself among the listed phases, one from OQMD.", "No lower state came from starting with parallel spins.", "Its electrons could fill whole bands, but these overlap the next by at least 1.33 eV."]}, "run_times": {"relaxation_and_ground_state": ["The learned potential PET-MAD, first guess at the structure, which DFT may not use (5 atoms): 12 s on 4 vCPUs (AMD EPYC).", "r²SCAN single point, 5 runs (5 atoms): from 6 s (200 k-points, spin-polarised) to 12 s (1,728 k-points) on 4 vCPUs (AMD EPYC), summing to 43 s.", "r²SCAN relaxation (5 atoms, 672 k-points, 7 steps): 12 s on 4 vCPUs (AMD EPYC).", "r²SCAN relaxation (5 atoms, 1,728 k-points, 4 steps): 6 s on 16 vCPUs (AMD EPYC).", "r²SCAN single point with band energies (5 atoms, 900 k-points, bands at 600 k-points): 14 s on 4 vCPUs (AMD EPYC).", "Together these used 7.0 vCPU-minutes."]}}